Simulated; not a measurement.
{"formula": "Pd2CuAu3In3", "space_group": "P-62m", "property": "electric field gradients and quadrupole couplings", "method": {"name": "r²SCAN", "program": "our DFT code", "known_error": "These runs use's own PAW data, which differ from the ground state's."}, "notes": ["The gradients are for atoms at rest. Vzz is the tensor's principal value of largest size. A coupling is the size of eQVzz/h, for the isotope's tabulated quadrupole moment Q (Stone, IAEA, INDC(NDS)-0833, 2021).", "Spin–orbit coupling is left out, which can move the gradients at and beside Au and In. In our tests it moved some heavy elements' by next to nothing, and Bi's in Bi₂Se₃ by over half."], "caution": "Some of these results are doubtful; see the notes after them.", "values": {"sites": {"Pd": {"Vzz_1e21_V_per_m2": 1.95, "asymmetry": 0.0, "isotope": "105Pd", "quadrupole_coupling_size_MHz": 31.1, "highest_NQR_line_MHz": 9.34}, "Cu": {"Vzz_1e21_V_per_m2": null}, "Au": {"Vzz_1e21_V_per_m2": 3.77, "asymmetry": 0.03, "Vzz_axis": "along c", "isotope": "197Au", "quadrupole_coupling_size_MHz": 49.8, "highest_NQR_line_MHz": 24.9}, "In": {"Vzz_1e21_V_per_m2": -6.72, "asymmetry": 0.58, "isotope": "115In", "quadrupole_coupling_size_MHz": 126, "highest_NQR_line_MHz": 20.3}}}, "structure": {"cell": {"a": 7.708, "c": 3.048}, "sites": [["Pd", "2c", "1/3", "2/3", 0], ["Cu", "1b", 0, 0, 0.5], ["Au", "3f", 0.2774, 0, 0], ["In", "3g", 0.6218, 0, 0.5]], "relaxed_in": "r²SCAN", "starting_structure": "a calculated one from the Alexandria database"}, "ground_state": {"method": "r²SCAN", "program": "our DFT code", "energy_above_hull_meV_per_atom": 77, "magnetic_order": "none"}, "notes_on_the_results": {"notes": ["In 10²¹ V/m², Vzz comes out as −0.23 (asymmetry 0.00) at Cu. That isn't given as a value, since it changes much with the k-points.", "At Au, a coarser mesh of k-points changes the gradient by 10%.", "By Löwdin's projections in our DFT code, Au's d orbitals hold 9.71 electrons, and dxy + dx²−y² − (dxz + dyz)/2 − dz² is −0.01, with z along the axis of Vzz. These counts move charge from anions to cations, so they compare only between sites with like neighbours, and to about 0.03 electron. A positive imbalance makes Vzz more positive, but uneven p orbitals, which aren't counted, often outweigh it.", "The gradient at Pd is what is left of large parts that cancel. In our repeats of gradients over 0.3 × 10²¹ V/m² that passed our other checks, our DFT code's and VASP's sizes differed by over a quarter at 3 of 36 sites of Pd.", "The gradient at Au is less sure than the known error says. Those of linear gold(I) were 11 to 38% too small, and those of square-planar gold(III) up to 1.9 mm/s off, most of all where the measured one is near zero.", "At Pd and In, a coarser mesh of k-points may change the gradient by up to a quarter, or by 0.04 × 10²¹ V/m² where it is small."]}, "run_times": {"this_property": ["Our DFT code, r²SCAN single point with electric field gradients (9 atoms, 3,267 k-points): 2.0 min on 4 vCPUs (Intel Xeon).", "Our DFT code, r²SCAN single point with electric field gradients on a coarser k-mesh as a check (9 atoms, 1,701 k-points): 73 s on 4 vCPUs (Intel Xeon).", "Our DFT code, r²SCAN single point (9 atoms, 735 k-points): 39 s on 4 vCPUs (AMD EPYC).", "Together these used 16 vCPU-minutes."]}}